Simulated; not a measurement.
{"formula": "NiGa5", "space_group": "I4/mcm", "property": "shifts of the vibrations at Γ with pressure", "method": {"name": "harmonic modes at Γ, from force constants by perturbation theory in r²SCAN, in cells with 2% less and more volume, with the shape and atoms relaxed", "program": "The DFT code, with our own scripts for the modes and their slopes", "known_error": "In our only test on a metal, Sb, the slope was nearly twice the measured one, while in 14 insulators without moments, half of 62 measured slopes, all under 10 cm⁻¹ per GPa, were met within 0.4."}, "notes": ["A Grüneisen parameter is −d ln ν/d ln V, and a slope is that times the frequency over the bulk modulus, both at zero pressure and 0 K.", "In our tests, two codes' Grüneisen parameters differed by up to 0.15 for lines above 170 cm⁻¹, and mostly by up to 0.4 for those from 90 to 150, and none under 90 was compared. For a line near 90 cm⁻¹ that pressure softens fast, they were −5.9 and −4.4.", "In our tests on 20 non-magnetic metals in r²SCAN, 1.5 times the k-points along each axis changed the highest line's Grüneisen parameter by 3% or less in 18, and by 10 and 14% in the other two.", "The k-points can move a metal's low modes far: in our tests a denser mesh raised one by half in one metal, and made a large imaginary one real in another."], "caution": "Some of these results are doubtful; see the notes after them.", "structure": {"cell": {"a": 6.276, "c": 9.604}, "sites": [["Ni", "4a", 0, 0, 0.25], ["Ga", "4c", 0, 0, 0], ["Ga", "16l", 0.1505, 0.6505, 0.1431]], "relaxed_in": "r²SCAN", "starting_structure": "a calculated one from the Materials Project"}, "values": {"highest_mode_slope_cm-1_per_GPa": 4.6, "highest_mode_gruneisen_parameter": 1.51, "least_gruneisen_parameter_of_modes_from_50_cm-1": 1.2, "modes": [{"frequency_cm-1": 68, "symmetry": "Eu", "allowed_in": "infrared", "gruneisen_parameter": 2.8, "slope_cm-1_per_GPa": 2.1, "kinetic_energy_and_motion": "Ga 95%"}, {"frequency_cm-1": 72, "symmetry": "B1u", "allowed_in": "neither Raman nor infrared", "gruneisen_parameter": 3.5, "slope_cm-1_per_GPa": 2.8, "kinetic_energy_and_motion": "Ga 100%"}, {"frequency_cm-1": 81, "symmetry": "Eu", "allowed_in": "infrared", "gruneisen_parameter": 1.5, "slope_cm-1_per_GPa": 1.4, "kinetic_energy_and_motion": "Ga 98%"}, {"frequency_cm-1": 95, "symmetry": "Eg", "allowed_in": "Raman", "gruneisen_parameter": 1.2, "slope_cm-1_per_GPa": 1.3, "kinetic_energy_and_motion": "Ga 100%"}, {"frequency_cm-1": 113, "symmetry": "B2u", "allowed_in": "neither Raman nor infrared", "gruneisen_parameter": 2.6, "slope_cm-1_per_GPa": 3.3, "kinetic_energy_and_motion": "Ga 100%"}, {"frequency_cm-1": 118, "symmetry": "Eu", "allowed_in": "infrared", "gruneisen_parameter": 2.4, "slope_cm-1_per_GPa": 3.2, "kinetic_energy_and_motion": "Ga 57%, Ni 43%"}, {"frequency_cm-1": 119, "symmetry": "A2u", "allowed_in": "infrared", "gruneisen_parameter": 2.3, "slope_cm-1_per_GPa": 3.1, "kinetic_energy_and_motion": "Ga 91%"}, {"frequency_cm-1": 121, "symmetry": "Eg", "allowed_in": "Raman", "gruneisen_parameter": 1.5, "slope_cm-1_per_GPa": 2.0, "kinetic_energy_and_motion": "Ga 99%"}, {"frequency_cm-1": 129, "symmetry": "B2g", "allowed_in": "Raman", "gruneisen_parameter": 1.8, "slope_cm-1_per_GPa": 2.7, "kinetic_energy_and_motion": "Ga 100%"}, {"frequency_cm-1": 134, "symmetry": "A2u", "allowed_in": "infrared", "gruneisen_parameter": 2.0, "slope_cm-1_per_GPa": 2.9, "kinetic_energy_and_motion": "Ga 73%, Ni 27%"}, {"frequency_cm-1": 136, "symmetry": "A2g", "allowed_in": "neither Raman nor infrared", "gruneisen_parameter": 2.0, "slope_cm-1_per_GPa": 3.0, "kinetic_energy_and_motion": "Ga 93%"}, {"frequency_cm-1": 136, "symmetry": "B1g", "allowed_in": "Raman", "gruneisen_parameter": 2.2, "slope_cm-1_per_GPa": 3.4, "kinetic_energy_and_motion": "Ga 100%"}, {"frequency_cm-1": 139, "symmetry": "Eg", "allowed_in": "Raman", "gruneisen_parameter": 1.4, "slope_cm-1_per_GPa": 2.2, "kinetic_energy_and_motion": "Ga 68%, Ni 32%"}, {"frequency_cm-1": 146, "symmetry": "A1u", "allowed_in": "neither Raman nor infrared", "gruneisen_parameter": 1.4, "slope_cm-1_per_GPa": 2.2, "kinetic_energy_and_motion": "Ga 100%"}, {"frequency_cm-1": 169, "symmetry": "Eu", "allowed_in": "infrared", "gruneisen_parameter": 1.9, "slope_cm-1_per_GPa": 3.7, "kinetic_energy_and_motion": "Ga 91%"}, {"frequency_cm-1": 182, "symmetry": "Eg", "allowed_in": "Raman", "gruneisen_parameter": 2.54, "slope_cm-1_per_GPa": 5.2, "kinetic_energy_and_motion": "Ni 66%, Ga 34%"}, {"frequency_cm-1": 184, "symmetry": "A1g", "allowed_in": "Raman", "gruneisen_parameter": 1.54, "slope_cm-1_per_GPa": 3.2, "kinetic_energy_and_motion": "Ga 100%"}, {"frequency_cm-1": 187, "symmetry": "B1u", "allowed_in": "neither Raman nor infrared", "gruneisen_parameter": 1.5, "slope_cm-1_per_GPa": 3.1, "kinetic_energy_and_motion": "Ga 100%"}, {"frequency_cm-1": 195, "symmetry": "B2g", "allowed_in": "Raman", "gruneisen_parameter": 1.56, "slope_cm-1_per_GPa": 3.4, "kinetic_energy_and_motion": "Ga 100%"}, {"frequency_cm-1": 198, "symmetry": "Eu", "allowed_in": "infrared", "gruneisen_parameter": 2.32, "slope_cm-1_per_GPa": 5.2, "kinetic_energy_and_motion": "Ga 73%, Ni 27%"}, {"frequency_cm-1": 203, "symmetry": "A1g", "allowed_in": "Raman", "gruneisen_parameter": 1.7, "slope_cm-1_per_GPa": 3.9, "kinetic_energy_and_motion": "Ga 100%"}, {"frequency_cm-1": 205, "symmetry": "A2g", "allowed_in": "neither Raman nor infrared", "gruneisen_parameter": 1.83, "slope_cm-1_per_GPa": 4.2, "kinetic_energy_and_motion": "Ni 93%"}, {"frequency_cm-1": 243, "symmetry": "A1u", "allowed_in": "neither Raman nor infrared", "gruneisen_parameter": 1.46, "slope_cm-1_per_GPa": 4.0, "kinetic_energy_and_motion": "Ga 100%"}, {"frequency_cm-1": 271, "symmetry": "A2u", "allowed_in": "infrared", "gruneisen_parameter": 1.51, "slope_cm-1_per_GPa": 4.6, "kinetic_energy_and_motion": "Ga 51%, Ni 49%"}], "bulk_modulus_GPa": 89, "percent_change_of_axes_for_1_percent_of_volume": {"a": 0.4, "c": 0.2}}, "ground_state": {"method": "r²SCAN", "program": "dft", "energy_above_hull_meV_per_atom": 35, "magnetic_order": "none"}, "notes_on_the_results": {"notes": ["If it's really a metal, free electrons largely hide the infrared lines.", "A separate calculation of its harmonic spectrum, by frozen waves, found no imaginary mode at its own wavevectors."]}, "run_times": {"this_property": ["r²SCAN relaxation in a fixed cell, 5 runs (12 atoms, 8×8×8 k-mesh): from 10 s (2 steps) to 16 s (3 steps) on 16 vCPUs (AMD EPYC), summing to 63 s.", "r²SCAN DFPT Γ-point phonons with their ground state, 3 runs (12 atoms, 8×8×8 k-mesh): 19 to 21 min each on 16 vCPUs (AMD EPYC), summing to 60 min.", "Together these used 16 vCPU-hours."]}}